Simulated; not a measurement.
{"formula": "HfP2O6F2", "space_group": "P-3m1", "property": "refractive index and optical absorption", "method": {"name": "r²SCAN+rVV10 by independent particles, moved to HSE06's gap, without excitons, local fields, phonons or spin–orbit coupling", "program": "dft", "known_error": "In our tests on 54 crystals with direct gaps over 1.2 eV, it missed the refractive index measured below the gap by 3% on average, while Abbe numbers were about a quarter too high, and absorption near the edge was often only half the measured."}, "notes": ["Local fields would lower the index and the absorption most for light polarised perpendicular to its layers. In our tests on four layered semiconductors, that index less the one within the layers was 0.2 to 0.6 too high, so a large birefringence may be half the real one, and a small one many times too small or of the wrong sign.", "The onsets share the error of HSE06's gap. In our tests on 19 crystals other than halides to which it gave over 6 eV, HSE06 missed the measured gap, mostly an edge of absorption, by 0.65 eV on average, and was usually too narrow.", "The remaining notes are on the crystal's structure and ground state.", "The gap in r²SCAN+rVV10 is typically 20 to 30% too narrow, by our tests."], "structure": {"cell": {"a": 5.431, "c": 5.721}, "sites": [["Hf", "1a", 0, 0, 0], ["P", "2d", "1/3", "2/3", 0.275], ["O", "6i", 0.1788, 0.8212, 0.2051], ["F", "2d", "1/3", "2/3", 0.5456]], "relaxed_in": "r²SCAN+rVV10", "starting_structure": "a calculated one from the Open Quantum Materials Database"}, "values": {"refractive_index_at_long_wavelengths": 1.61, "electronic_permittivity": 2.58, "refractive_index_at_589_nm": 1.62, "refractive_index_at_589_nm_by_polarisation": {"across c": 1.64, "along c": 1.58}, "birefringence_at_long_wavelengths": 0.059, "birefringence_at_589_nm": 0.063, "abbe_number": 64, "onset_of_direct_absorption_at_1_per_μm_eV": 7.41, "onset_above_band_gap_eV": 0.69, "onset_of_direct_absorption_at_10_per_μm_eV": 7.69, "direct_absorption_at_589_nm_per_μm": 0, "efficiency_of_an_ideal_solar_cell_0.5_μm_thick_by_direct_absorption_percent": 0.0}, "ground_state": {"method": "r²SCAN+rVV10", "program": "dft", "energy_above_hull_meV_per_atom": 0, "magnetic_order": "none"}, "notes_on_the_results": {"notes": ["Every transition is moved up by 1.24 eV, which makes the least direct gap 6.71 eV, as in HSE06. That is also its band gap.", "The transition across r²SCAN+rVV10's least direct gap, at Γ, is forbidden or nearly so: its Kane energy 2|p|²/m is under 0.01 eV. The first transition at that point whose mean Kane energy is 1 eV or more lies 1.04 eV higher.", "Direct absorption that is under 1 per μm, but can still matter in a thick piece, begins at the least direct gap of 6.71 eV.", "Some polarisation reaches 1 per μm at 7.39 eV, and at 7.50 eV all of them do, a spread of 0.11 eV. By axis, it is first reached at 7.39 eV across c and 7.50 eV along c.", "Up to 14 eV, the mean ε₂, smoothed by 0.1 eV, has peaks of 3.6 at 8.3 eV and 2.7 at 13.4 eV."]}, "run_times": {"this_property": ["HSE06 single point (11 atoms, 48 k-points): 11 s on 16 vCPUs (AMD EPYC).", "r²SCAN+rVV10 single point with independent-particle optics, 2 runs (11 atoms, 5×5×5 k-mesh): 18 s (1 k-point for the optics, 26 empty bands) and 5.8 min (38 empty bands, k·p interpolation between the k-points) on 4 vCPUs (AMD EPYC).", "Together these used 27 vCPU-minutes."]}}